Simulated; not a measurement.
{"material": "amorphous SiO₂/largely crystalline HfO₂ with an oxide layer of Tm, at 10.9×10¹⁴ cations/cm²", "family": "thinner and thicker dipole layers between amorphous silica and largely crystalline hafnia", "design": {"dopant": "Tm", "codopant": null, "share": 50, "cations": 12}, "added_cations_1e14_per_cm2": {"Tm": 10.88}, "method": "Learned potentials made this structure. NEP89 quenched the two films, and PET-MAD relaxed them, and then, with every mass set to 25 u, melted the middle of the stack at 5000 K, held it at 3200 K for 4.5 ps, cooled it to 1400 K in 9 ps and then to 100 K, and relaxed it. r²SCAN in our DFT code at 500 eV (PAW, Γ point, dipole correction) then relaxed it for up to 12 steps, towards 0.12 eV/Å. Atoms tagged 0 stayed where the potentials put them, and those tagged 2 moved as one body. The undoped stacks' and crystalline oxides' values were calculated beforehand in our DFT code, with the same PAW files. A threshold shift is the vacuum step of a blank, which is the same stack with a layer of HfO₂, less this stack's. The learned potential is poor for open 4f shells, so it melted Lu in place of Tm, and only the DFT relaxation tells the two apart. There Tm is trivalent, with its 4f electrons held in the core, so their levels are left out of the gap. The blank's layer has as many cations as this one. What HSE06 adds to the blank is taken from a blank with eight. No cell was tested for whether bonds still join the silica to the hafnia.", "check_against_measurements": "At this dose the method failed its check. With La, Al and Y, mean shifts from the blank were 0.37 V off, where predicting no shift gives 0.29, though the three came out in the measured order. From the stack with no layer, which wasn't the check's zero, they were 0.20 V off. The measured values were interpolated or scaled from other doses, and the other elements and quantities are unchecked at this one. No measured shift was compared for Tm.", "limits": "There is no silicon channel, gate metal or fixed charge, and the layer was put at the interface by hand. The potentials have no explicit long-range electrostatics. PET-MAD's energies favour large dipoles more than r²SCAN's do, so it probably exaggerates differences between layers. The slab's free faces can set its gap. The melt's height is fixed by an assumed volume for each oxide, which the added thickness mostly repeats.", "note": "This is one small glass. Its step scatters from glass to glass by 0.6 to 1.2 V, depending on the layer, so only the mean of many is a prediction. A state's shares are as our DFT code divides it among the atoms, and another division would give other shares.", "caution": "Some of these results are doubtful; see the notes after them.", "zero_of_the_shifts": "The blank only adds HfO₂ to HfO₂, which should shift nothing, yet its vacuum step lies 0.41 ± 0.05 V from that of the stack with no layer, for an unknown cause. So the zero of these shifts is unsure by about that much, and those from the blank were mostly more negative than the measured ones. This layer's mean shift is negative from the blank and positive from the stack with no layer, so the calculation doesn't show which way it moves a threshold.", "threshold_shift_of_all_cells_V": {"mean": -0.392, "standard_error": 0.08, "cells": 128, "mean_from_the_stack_with_no_layer": 0.018}, "r2SCAN": {"vacuum_step_hafnia_less_silica_eV": -0.899, "slab_gap_eV": 4.36, "highest_filled_state_shares": {"Si": 0.0, "O": 0.95, "Hf": 0.04, "Tm": 0.0}, "lowest_empty_state_shares": {"Si": 0.07, "O": 0.6, "Hf": 0.04, "Tm": 0.28}, "threshold_shift_V": -0.821, "largest_force_left_eV_per_angstrom": 0.073, "dopants": {"Tm": {"effective_coordination_number": 5.37, "oxygen_bond_angstrom": 2.208, "share_of_its_oxygens_on_Si": 0.66, "share_of_its_oxygens_on_Hf": 0.37}}, "Si_O_Si_bridges": 36, "oxygens_on_one_Si": 24, "O_O_bonds": 0}, "structure_from_the_learned_potentials": {"cell_angstrom": [10.5, 10.5, 31.0], "elements": "Si O O Si Si O O O O Si O O O Si O Si O Si O O O O Si O Si Si Si Si O O Si O O O Si Si Si Si O O O O Si O O O Si O O O O O O O O Si O O O O O O O O O Si O Si O Si O Si O O O Hf O O Hf O Hf Hf Hf O O Hf Hf O Hf O O O Hf O Hf O O O O O Hf Hf O O Hf O Hf O O O O O O Hf Hf O O Hf O O O O O Hf O Hf O O O Hf O Hf O O O Hf Hf O O Hf O O O O Tm Tm O Tm O O O O O Tm O Tm O Tm Tm O Tm Tm Tm Tm O O Tm O O O O O O O", "tags": "011110101110101011011100011100110011010010000101001111111101111000100001212211212121211222211211112122212211112111122122121122222212211212112121111111111111111111111111111111", "positions_angstrom": [[6.169, 8.598, 8.757], [9.726, 9.209, 12.459], [9.705, 3.123, 10.066], [9.92, 0.346, 12.063], [7.577, 4.829, 17.501], [3.147, 6.063, 6.997], [3.385, 5.643, 13.097], [7.966, 6.501, 6.254], [5.336, 8.246, 10.085], [9.046, 1.633, 14.74], [7.41, 3.761, 20.111], [3.481, 0.656, 8.417], [2.255, 4.009, 15.294], [1.668, 5.991, 7.688], [0.032, 1.685, 15.363], [1.436, 3.488, 6.388], [10.322, 8.213, 10.035], [0.204, 7.919, 12.927], [7.749, 8.847, 8.948], [3.93, 6.06, 19.746], [4.967, 1.214, 10.441], [1.232, 7.291, 11.821], [9.06, 3.06, 6.734], [9.16, 4.525, 7.378], [2.323, 1.757, 8.605], [9.615, 4.166, 11.318], [4.852, 6.136, 13.335], [0.707, 6.849, 10.332], [2.502, 4.258, 5.375], [5.231, 5.897, 5.597], [8.762, 7.821, 9.682], [7.967, 4.172, 11.788], [0.892, 1.212, 9.126], [1.892, 6.64, 9.167], [6.446, 3.708, 12.272], [2.883, 3.752, 16.79], [6.396, 6.218, 6.741], [5.178, 8.733, 11.609], [6.425, 4.864, 7.679], [9.197, 1.808, 7.767], [8.363, 3.098, 14.783], [5.918, 7.503, 7.597], [6.14, 3.351, 7.102], [2.119, 2.193, 7.052], [5.834, 2.175, 8.171], [3.003, 2.797, 9.716], [3.899, 4.96, 6.025], [1.261, 8.299, 14.094], [10.445, 3.09, 5.794], [4.702, 3.563, 6.352], [4.5, 9.555, 14.94], [3.278, 2.292, 12.338], [10.311, 5.507, 10.663], [10.367, 3.876, 12.747], [5.277, 3.66, 11.149], [4.068, 2.505, 10.971], [6.292, 2.432, 13.272], [9.407, 0.666, 10.528], [7.493, 2.953, 6.219], [9.52, 6.909, 13.391], [7.264, 3.178, 17.374], [8.003, 7.256, 10.95], [8.908, 1.026, 13.183], [9.209, 6.753, 8.585], [0.376, 6.528, 6.767], [5.028, 0.92, 8.836], [6.402, 9.666, 12.196], [9.854, 1.72, 9.25], [5.696, 10.062, 8.336], [9.309, 6.097, 7.137], [1.32, 4.409, 7.748], [5.436, 8.272, 15.432], [7.447, 10.183, 23.807], [0.348, 8.841, 19.91], [2.193, 2.448, 25.573], [5.697, 3.819, 24.097], [9.235, 3.5, 21.99], [5.654, 8.842, 21.924], [3.949, 6.402, 25.2], [2.201, 8.788, 21.834], [2.196, 3.818, 24.1], [5.637, 10.171, 20.101], [9.196, 9.069, 24.1], [2.156, 0.985, 21.684], [5.699, 5.257, 25.624], [7.447, 2.249, 21.476], [0.447, 7.486, 21.412], [7.445, 7.657, 23.616], [0.449, 6.404, 25.2], [0.444, 7.656, 23.615], [9.196, 7.699, 25.573], [7.471, 8.947, 19.954], [2.219, 10.083, 20.071], [5.698, 0.007, 25.623], [2.234, 4.768, 20.263], [0.583, 3.501, 19.997], [9.132, 0.342, 17.991], [9.176, 1.041, 21.512], [2.194, 7.697, 25.575], [7.453, 5.294, 15.934], [2.196, 9.068, 24.101], [7.448, 6.404, 25.199], [3.941, 7.656, 23.617], [5.352, 8.064, 16.997], [0.447, 1.155, 25.198], [0.446, 10.182, 23.81], [0.469, 2.149, 21.49], [5.89, 6.36, 21.379], [2.138, 10.179, 17.942], [0.215, 5.705, 15.594], [0.443, 2.406, 23.613], [0.642, 6.115, 19.776], [2.457, 6.946, 16.706], [7.252, 1.125, 17.518], [7.489, 7.709, 21.547], [9.196, 0.007, 25.623], [3.94, 2.406, 23.614], [5.622, 4.733, 20.256], [0.448, 4.933, 23.81], [2.197, 0.006, 25.624], [2.219, 3.539, 21.958], [5.694, 2.449, 25.569], [2.241, 6.275, 21.67], [3.95, 7.471, 21.421], [2.199, 5.256, 25.625], [3.947, 1.155, 25.198], [9.194, 2.449, 25.569], [3.947, 4.932, 23.81], [5.694, 7.698, 25.571], [9.197, 3.82, 24.098], [7.356, 1.05, 19.697], [7.447, 1.155, 25.196], [3.946, 10.182, 23.81], [5.725, 1.045, 21.643], [2.656, 2.234, 17.28], [5.696, 9.07, 24.099], [3.916, 2.11, 21.509], [7.442, 2.408, 23.613], [5.672, 3.559, 21.981], [9.201, 10.2, 20.006], [9.198, 5.257, 25.623], [9.227, 8.882, 21.958], [7.448, 4.934, 23.807], [4.784, 6.838, 14.84], [4.316, 6.383, 17.62], [3.845, 0.432, 16.733], [2.161, 4.664, 17.991], [2.552, 9.964, 13.506], [3.893, 0.799, 19.916], [3.975, 8.776, 19.896], [8.005, 0.656, 15.541], [6.854, 8.626, 14.735], [6.348, 5.459, 18.404], [0.659, 6.158, 17.601], [4.419, 4.33, 16.636], [1.71, 2.512, 13.771], [0.931, 0.671, 12.528], [6.284, 0.378, 14.113], [6.145, 3.52, 15.352], [3.966, 3.538, 20.033], [9.186, 5.022, 14.453], [9.344, 4.737, 20.188], [0.701, 1.126, 17.537], [7.728, 8.045, 12.813], [5.633, 1.528, 15.904], [9.058, 6.443, 21.35], [2.132, 6.247, 14.771], [6.021, 4.938, 13.387], [5.556, 7.285, 12.416], [5.671, 0.06, 18.049], [0.535, 0.886, 19.735], [9.054, 5.197, 18.062], [3.765, 9.282, 12.009], [2.709, 0.986, 14.884]]}, "structure_after_r2SCAN": {"cell_angstrom": [10.5, 10.5, 31.0], "elements": "Si O O Si Si O O O O Si O O O Si O Si O Si O O O O Si O Si Si Si Si O O Si O O O Si Si Si Si O O O O Si O O O Si O O O O O O O O Si O O O O O O O O O Si O Si O Si O Si O O O Hf O O Hf O Hf Hf Hf O O Hf Hf O Hf O O O Hf O Hf O O O O O Hf Hf O O Hf O Hf O O O O O O Hf Hf O O Hf O O O O O Hf O Hf O O O Hf O Hf O O O Hf Hf O O Hf O O O O Tm Tm O Tm O O O O O Tm O Tm O Tm Tm O Tm Tm Tm Tm O O Tm O O O O O O O", "tags": "011110101110101011011100011100110011010010000101001111111101111000100001212211212121211222211211112122212211112111122122121122222212211212112121111111111111111111111111111111", "positions_angstrom": [[6.169, 8.598, 8.757], [9.743, 9.316, 12.382], [9.766, 3.133, 10.04], [9.936, 0.428, 11.958], [7.702, 5.038, 17.258], [3.147, 6.063, 6.997], [3.474, 5.713, 12.91], [7.966, 6.501, 6.254], [5.291, 8.235, 10.036], [9.069, 1.814, 14.515], [7.605, 3.977, 19.812], [3.481, 0.656, 8.417], [2.324, 4.16, 15.129], [1.668, 5.991, 7.688], [0.05, 1.94, 15.116], [1.436, 3.488, 6.388], [10.323, 8.236, 10.017], [0.231, 8.056, 12.866], [7.749, 8.847, 8.948], [4.118, 6.268, 19.505], [4.993, 1.241, 10.43], [1.251, 7.334, 11.807], [9.06, 3.06, 6.734], [9.16, 4.525, 7.378], [2.323, 1.757, 8.605], [9.638, 4.21, 11.247], [4.916, 6.238, 13.198], [0.723, 6.884, 10.319], [2.502, 4.258, 5.375], [5.231, 5.897, 5.597], [8.767, 7.823, 9.668], [7.993, 4.239, 11.624], [0.892, 1.212, 9.126], [1.892, 6.64, 9.167], [6.472, 3.821, 12.105], [2.99, 3.947, 16.612], [6.396, 6.218, 6.741], [5.188, 8.825, 11.527], [6.425, 4.864, 7.679], [9.197, 1.808, 7.767], [8.361, 3.253, 14.566], [5.918, 7.503, 7.597], [6.14, 3.351, 7.102], [2.119, 2.193, 7.052], [5.834, 2.175, 8.171], [3.001, 2.805, 9.708], [3.899, 4.96, 6.025], [1.294, 8.486, 14.0], [10.445, 3.09, 5.794], [4.702, 3.563, 6.352], [4.537, 9.753, 14.731], [3.362, 2.262, 12.33], [10.34, 5.545, 10.62], [10.405, 3.944, 12.674], [5.262, 3.742, 11.022], [4.098, 2.537, 10.935], [6.318, 2.557, 13.097], [9.362, 0.654, 10.438], [7.493, 2.953, 6.219], [9.554, 7.051, 13.336], [7.41, 3.388, 17.141], [8.01, 7.232, 10.919], [8.903, 1.18, 12.985], [9.209, 6.753, 8.585], [0.376, 6.528, 6.767], [5.028, 0.92, 8.836], [6.432, 9.762, 12.035], [9.854, 1.72, 9.25], [5.696, 10.062, 8.336], [9.309, 6.097, 7.137], [1.32, 4.409, 7.748], [5.444, 8.459, 15.248], [7.669, 10.393, 23.486], [0.545, 8.997, 19.562], [2.416, 2.657, 25.252], [5.92, 4.029, 23.777], [9.451, 3.696, 21.676], [5.884, 9.06, 21.616], [4.171, 6.612, 24.88], [2.391, 8.997, 21.522], [2.419, 4.027, 23.779], [5.856, 10.354, 19.828], [9.419, 9.279, 23.779], [2.387, 1.19, 21.368], [5.922, 5.467, 25.303], [7.668, 2.458, 21.166], [0.651, 7.693, 21.118], [7.668, 7.867, 23.295], [0.671, 6.614, 24.88], [0.666, 7.866, 23.295], [9.419, 7.908, 25.252], [7.694, 9.145, 19.64], [2.434, 10.279, 19.783], [5.921, 0.217, 25.302], [2.432, 4.971, 19.984], [0.794, 3.692, 19.687], [9.338, 0.523, 17.692], [9.399, 1.243, 21.205], [2.416, 7.907, 25.254], [7.545, 5.488, 15.691], [2.418, 9.278, 23.781], [7.671, 6.614, 24.879], [4.164, 7.866, 23.296], [5.338, 8.308, 16.811], [0.67, 1.364, 24.877], [0.669, 10.392, 23.489], [0.688, 2.34, 21.167], [6.107, 6.581, 21.082], [2.325, 10.29, 17.688], [0.359, 5.89, 15.445], [0.666, 2.616, 23.293], [0.826, 6.302, 19.532], [2.566, 7.212, 16.447], [7.453, 1.321, 17.286], [7.707, 7.916, 21.235], [9.419, 0.217, 25.303], [4.163, 2.616, 23.293], [5.819, 4.948, 19.979], [0.671, 5.143, 23.49], [2.42, 0.216, 25.303], [2.438, 3.737, 21.647], [5.917, 2.659, 25.248], [2.443, 6.483, 21.398], [4.159, 7.671, 21.13], [2.422, 5.466, 25.304], [4.17, 1.365, 24.878], [9.417, 2.659, 25.248], [4.17, 5.142, 23.489], [5.917, 7.908, 25.251], [9.42, 4.029, 23.777], [7.584, 1.257, 19.416], [7.67, 1.365, 24.876], [4.169, 10.392, 23.489], [5.934, 1.257, 21.334], [2.808, 2.452, 17.171], [5.919, 9.28, 23.778], [4.134, 2.316, 21.178], [7.665, 2.618, 23.292], [5.878, 3.764, 21.671], [9.429, 10.396, 19.702], [9.421, 5.467, 25.303], [9.451, 9.101, 21.635], [7.67, 5.144, 23.487], [4.815, 6.982, 14.692], [4.408, 6.544, 17.376], [4.03, 0.612, 16.612], [2.332, 4.969, 17.746], [2.597, 10.147, 13.421], [4.112, 1.002, 19.566], [4.19, 8.983, 19.624], [8.105, 0.783, 15.323], [6.88, 8.802, 14.602], [6.469, 5.685, 18.124], [0.788, 6.552, 17.392], [4.522, 4.507, 16.392], [1.711, 2.666, 13.674], [0.937, 0.792, 12.4], [6.366, 0.53, 13.924], [6.213, 3.69, 15.155], [4.177, 3.751, 19.714], [9.308, 5.156, 14.363], [9.556, 4.935, 19.898], [0.915, 1.231, 17.156], [7.751, 8.138, 12.736], [5.736, 1.705, 15.687], [9.258, 6.651, 21.062], [2.236, 6.412, 14.558], [6.093, 5.065, 13.219], [5.614, 7.413, 12.341], [5.926, 0.204, 17.782], [0.749, 1.067, 19.421], [9.174, 5.45, 17.798], [3.764, 9.338, 11.924], [2.562, 1.097, 14.924]]}, "notes_on_the_results": {"known_limit": "Where our DFT code holds a lanthanide's 4f shell in the core, it uses pslibrary's PAW files with an added f projector. That projector was set by agreement with VASP, so a repeat in VASP isn't wholly independent. "}, "run_times": ["melt and quench of 2 cells with the learned potential PET-MAD, 64 runs (174 atoms): 3,238 to 5,021 s each on 4 vCPUs (AMD EPYC).", "r²SCAN relaxation in our DFT code, 128 runs (174 atoms): 156 to 1,093 s each on 16 vCPUs (AMD EPYC, Intel Xeon).", "HSE06 single point in our DFT code, 4 runs (174 atoms): 609 to 1,750 s each on 16 vCPUs (AMD EPYC, Intel Xeon)."]}